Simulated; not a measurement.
{"formula": "Ba2CaCuGa2F14", "space_group": "C2/c", "property": "electric field gradients and quadrupole couplings", "method": {"name": "r²SCAN+U (U = 3 eV on Cu)", "program": "dft", "known_error": "In our tests on 74 crystals, none a known magnet or with a U, 83 quadrupole couplings lay typically 10% from the measured ones, but small ones can be far off, and in four salts with nearly degenerate d orbitals Fe's Mössbauer splittings were mostly 1.6 to 3 times too large."}, "notes": ["The gradients are for atoms at rest. Vzz is the tensor's principal value of largest size. A coupling is the size of eQVzz/h, for the isotope's tabulated quadrupole moment Q (Stone, IAEA, INDC(NDS)-0833, 2021). A site's number counts its element's sites in the structure's order.", "The gradients are those of the magnetic state, whose order, uneven filling of the orbitals or slight distortion can give a site a gradient or an asymmetry that the structure's symmetry forbids. Where it makes a site's atoms differ, the largest is given. An NQR line leaves out the hyperfine field of that order, which would split it.", "The remaining notes are on the crystal's structure and ground state.", "In our tests on five chlorides and bromides, the gap in r²SCAN with a U was up to 1.5 eV too narrow. We have tested no fluoride, whose gap may be several eV too narrow.", "r²SCAN+U can choose the wrong magnetic order, or give one to a crystal that really has none."], "caution": "Some of these results are doubtful; see the notes after them.", "values": {"sites": {"Ba": {"Vzz_1e21_V_per_m2": 5.12, "asymmetry": 0.31, "isotope": "137Ba", "quadrupole_coupling_size_MHz": 29.2, "highest_NQR_line_MHz": 14.9}, "Ca": {"Vzz_1e21_V_per_m2": 2.38, "asymmetry": 0.85, "isotope": "43Ca", "quadrupole_coupling_size_MHz": 2.34, "highest_NQR_line_MHz": 0.463}, "Cu": {"Vzz_1e21_V_per_m2": -20.9, "asymmetry": 0.77, "Vzz_axis": "at 88° to its shortest bond (to F)", "isotope": "63Cu", "quadrupole_coupling_size_MHz": 111, "highest_NQR_line_MHz": 60.7}, "Ga": {"Vzz_1e21_V_per_m2": -3.11, "asymmetry": 0.78, "isotope": "69Ga", "quadrupole_coupling_size_MHz": 12.9, "highest_NQR_line_MHz": 7.06}, "F1": {"Vzz_1e21_V_per_m2": 9.18, "asymmetry": 0.37}, "F2": {"Vzz_1e21_V_per_m2": 9.15, "asymmetry": 0.4}, "F3": {"Vzz_1e21_V_per_m2": 10.3, "asymmetry": 0.57}, "F4": {"Vzz_1e21_V_per_m2": 8.06, "asymmetry": 0.11}, "F5": {"Vzz_1e21_V_per_m2": 6.43, "asymmetry": 0.3}, "F6": {"Vzz_1e21_V_per_m2": 6.45, "asymmetry": 0.2}, "F7": {"Vzz_1e21_V_per_m2": 7.52, "asymmetry": 0.25}}}, "structure": {"cell": {"a": 13.742, "b": 5.324, "c": 14.681, "beta": 91.78}, "sites": [["Ba", "8f", 0.1911, 0.4388, 0.12], ["Ca", "4e", 0, 0.9218, 0.25], ["Cu", "4a", 0, 0, 0], ["Ga", "8f", 0.1198, 0.4795, 0.376], ["F", "8f", 0.0078, 0.4323, 0.6555], ["F", "8f", 0.0554, 0.0606, 0.116], ["F", "8f", 0.0844, 0.2979, 0.4813], ["F", "8f", 0.1229, 0.2058, 0.2952], ["F", "8f", 0.1316, 0.2286, 0.9526], ["F", "8f", 0.1586, 0.3025, 0.7779], ["F", "8f", 0.2495, 0.0768, 0.5916]], "relaxed_in": "r²SCAN+U (U = 3 eV on Cu)", "starting_structure": "a calculated one from the Materials Project"}, "ground_state": {"method": "r²SCAN+U", "program": "dft", "energy_above_hull_meV_per_atom": 0, "magnetic_order": "ferromagnetic", "kind_of_order_is_decided_in_this_method": false}, "notes_on_the_results": {"notes": ["By Löwdin's projections, Cu's d orbitals hold 9.15 electrons, and dxy + dx²−y² − (dxz + dyz)/2 − dz² is −0.72, with z along the axis of Vzz. These counts move charge from anions to cations, so they compare only between sites with like neighbours, and to about 0.03 electron. A positive imbalance makes Vzz more positive, but uneven p orbitals, which aren't counted, often outweigh it.", "Where the asymmetry is near 1, Vzz's sign and axis say little.", "The remaining notes are on the crystal's structure and ground state.", "The magnetic order is undecided, since the lowest states are too close to rank with confidence.", "The electrons with a U may settle in several states, and this is the lowest that a search found in this cell."]}, "run_times": {"this_property": ["r²SCAN+U single point with electric field gradients (40 atoms, 80 k-points, spin-polarised): 97 s on 16 vCPUs (AMD EPYC).", "r²SCAN+U single point (40 atoms, 80 k-points, spin-polarised): 2.0 min on 16 vCPUs (AMD EPYC).", "Together these used 57 vCPU-minutes."]}}